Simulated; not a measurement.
{"step": "AlCl3I* → AlCl2I* + Cl*", "face": "D0₂₃-ZrAl₃(110)", "about": "Part of a network of reactions for the thermal atomic layer deposition of ZrAl3 on itself. The slab was cut from the crystal at rev-vdW-DF2's lattice (a = 4.007, c = 17.296 Å), and is 8.6 Å thick, with its lowest 57% of atoms held and Al outermost. In rev-vdW-DF2 it had the lowest surface energy of 26 endings of 5 low-index faces that aren't polar, each in its smallest cell, at chemical potentials midway between those of the film's equilibria with its two neighbouring solids. In rev-vdW-DF2's tests of this slab with Cl, CO and an adatom, a finer k-mesh than the energies' moved an energy of adsorption by up to 0.03 eV (1.9%), a wider cell (where the site was the same) by 0.01 eV (0.7%), and more held layers by 0.05 eV (3.6%), where the percentages are of those energies' mean size. The film is taken to be this form of the crystal, though it may grow in another, or be amorphous.", "method": "Plane-wave PAW DFT in our DFT code. rev-vdW-DF2 made the structures and vibrations, from starts that learned potentials proposed, and r²SCAN+rVV10, optB88-vdW and RPBE are single points on those structures. optB88-vdW is close kin to rev-vdW-DF2, so their agreement shows little, and RPBE has no dispersion, so it binds large fragments too weakly. A star marks what is adsorbed. Each fragment is alone in its cell on a clean face, where a film that grows is crowded and rough. Energies are electronic, with no zero-point energy unless they say so. The slab is Al66Zr18, with its lowest 48 atoms held, in a cell of 1.47 nm² by 25 Å, with a dipole correction. Its k-mesh is 2×2 shifted for structures and 3×3 shifted for energies, which are extrapolated from a Gaussian smearing of 0.2 eV. Each energy had a search for lower electronic states. rev-vdW-DF2's also tested for a magnet, and the other methods have spin only where it found one. Wavenumbers are with the slab held still, so by the reduced mass the stretch of a bond to one of its atoms is too low, by up to about half where that atom is much the lighter. Reactants and products are each at their lowest found, and apart, from runs that aren't among those timed here. Atoms count as bonded within 1.22 times the sum of their covalent radii plus 0.1 Å, and hollows of different stacking aren't told apart.", "search": "The learned potential PET-MAD began 18 scans and 40 guesses with the bonds half made, and refined the lowest, which it also tried at 24 other places. Another learned potential climbed from 32 copies of the lowest tops. DFT tried 3 of the lowest paths, and a lower one may exist. Moves between sites and conformers are taken to be faster than the step. One calculator jumped between all these structures, which is the likely cause of any warning on its trajectory's energy.", "known_errors": ["Against 15 barriers of small molecules on Ru, Rh, Ir and NiAl, derived from measurements (three are those of functionals that match molecular beams, one of them RPBE), the mean absolute error was 0.41 eV (46% of the mean size) in rev-vdW-DF2, 0.50 (55%) in r²SCAN+rVV10, 0.35 (39%) in optB88-vdW and 0.16 (18%) in RPBE. On average rev-vdW-DF2 put the 7 from the gas 0.56 eV (77%) too low, the 5 splittings on the surface 0.29 eV (31%) too low and the 3 recombinations 0.28 eV (22%) too high. In rev-vdW-DF2, 29 differences between them of over 0.2 eV (0.87 on average) were 58% off, and 86% had the right sign. So rev-vdW-DF2 missed our pass mark (0.2 eV and 25%, with differences under 50% off and 85% right in sign). RPBE met it. Trends between faces are barely tested. No measured case had a halogen, a precursor or a large ligand, or was on Mo or a silicide.", "In all 26 whole reactions that were checked against tabulated enthalpies (of metal halides, carbonyls and RuO₄), all four methods put the way from the gaseous precursor to the film too far uphill, by a mean 1.6 to 1.9 eV a molecule (47% to 57% of the mean size). Their spread doesn't show this error, and how it's shared among the steps is unknown.", "A random 162 steps were searched again on PET-MAD alone, about three times as hard and from another seed. In rev-vdW-DF2 its top was over 0.1 eV lower (about 14% of a typical barrier) in 24, and that much higher in 11. Only 10 of the lower ones were converged saddles that lead to the products, and those were at most 0.5 eV lower.", "As a test of the program alone, VASP made r²SCAN+rVV10 single points on the same structures for 1099 steps of smaller fragments without spin. Its barriers differed from our DFT code's by a mean 0.004 eV (0.6% of their mean size), and by at most 0.03."], "outcome": "On the lowest proposed path DFT found no saddle, and its start relaxed straight to the products. The top is no stationary point: DFT relaxed it with its reacting coordinates held where PET-MAD's path was highest, and with springs on any other bond within the adsorbate that was about to part.", "reaction_energy_eV": {"rev-vdW-DF2": -1.05, "r²SCAN+rVV10": -1.08, "optB88-vdW": -0.88, "RPBE": -0.84, "range": "0.24 eV, 25% of their mean size (0.20 eV without RPBE)", "signs": "agree"}, "in_rev-vdW-DF2": {"apart": {"AlCl3I*": "Cl to 1 Al (×2)", "AlCl2I*": "Al to 3 Al and 1 Zr; Cl to 1 Al (×2); I to 1 Al", "Cl*": "Cl to 2 Al"}, "along_the_path": {"top": {"eV_against_the_top_on_the_structures_mesh": 0.0, "parting_Al1–Cl3_Å": 2.6, "bonded": "Al to 4 Al and 1 Zr; Cl to 1 Al (×3); I to 1 Al"}, "after": {"eV_against_the_top_on_the_structures_mesh": -0.43, "parting_Al1–Cl3_Å": 3.93, "bonded": "Al to 4 Al and 1 Zr; Cl to 1 Al (×2); Cl to 2 Al; I to 1 Al"}}, "at_the_top": {"bonds_to_the_slab_Å": {"Al1–Zr(s)": [2.88], "Al1–Al(s)": [2.92, 2.95, 3.05, 3.07], "Cl2–Al(s)": [2.34], "Cl3–Al(s)": [2.28], "Cl4–Al(s)": [2.36], "I5–Al(s)": [2.79]}, "own_bonds_Å": {"Al1–Cl2": 2.45, "Al1–Cl3": 2.6, "Al1–Cl4": 2.42, "Al1–I5": 2.81}, "bader_charge_e": -2.03, "bader_charges_e": {"Al1": 1.23, "Cl2": -0.87, "Cl3": -0.85, "Cl4": -0.85, "I5": -0.68}, "work_function_eV": {"clean": 4.21, "with_it": 4.67}, "d_band_centre_of_the_bonded_atoms_when_clean_eV": 1.24, "largest_move_of_a_slab_atom_Å": 0.15, "wavenumbers_cm-1": "12 34 52 68 86 115 135 147 156 171 178 210 257 270 286", "structure_Å": "Al1 0.00 0.00 1.42; Cl2 -0.06 2.35 2.12; Cl3 0.08 -2.44 2.29; Cl4 2.23 -0.03 2.36; I5 -2.57 -0.02 2.56; Zr(s) 0.06 -0.08 -1.46; Al(s) 2.54 -0.52 0.07; Al(s) 0.56 -2.55 0.06; Al(s) -2.57 0.44 -0.19; Al(s) -0.50 2.55 -0.17"}}, "notes": ["In rev-vdW-DF2, r²SCAN+rVV10, optB88-vdW, RPBE the top lies below the reactants or the products, so the barrier is at least the rise to the higher of those."], "run_times": ["a search for a fragment's poses with the learned potential PET-MAD (89 atoms): 917 s on 16 vCPUs (Intel Xeon).", "a search for a step's saddles with the learned potential PET-MAD (89 atoms): 1,133 s on 16 vCPUs (Intel Xeon).", "rev-vdW-DF2 search for a saddle and its ends in our DFT code, with the learned potential PET-MAD choosing the steps, 2 runs (89 atoms): 845 to 949 s each on 16 vCPUs (Intel Xeon).", "rev-vdW-DF2 relaxation of a slab in our DFT code (84 atoms): 34 s on 16 vCPUs (Intel Xeon).", "rev-vdW-DF2 single point on a slab in our DFT code, with a search for lower electronic states, 3 runs (84 to 89 atoms): 63 to 272 s each on 16 vCPUs (AMD EPYC, Intel Xeon).", "r²SCAN+rVV10 single point on a slab in our DFT code, with a search for lower electronic states, 2 runs (84 to 89 atoms): 99 to 222 s each on 16 vCPUs (AMD EPYC, Intel Xeon).", "optB88-vdW single point on a slab in our DFT code, with a search for lower electronic states, 2 runs (84 to 89 atoms): 56 to 132 s each on 16 vCPUs (AMD EPYC, Intel Xeon).", "RPBE single point on a slab in our DFT code, with a search for lower electronic states, 2 runs (84 to 89 atoms): 30 to 31 s each on 16 vCPUs (AMD EPYC).", "searches for saddles and their ends with a learned potential, and not DFT (89 atoms): 22 s on one shared H100.", "rev-vdW-DF2 force constants of an adsorbate by finite differences in our DFT code (89 atoms): 613 s on 16 vCPUs (AMD EPYC)."]}